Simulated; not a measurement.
{"formula": "CaY2Ni4In2", "space_group": "C2/m", "property": "relaxed structure and formation energy", "method": {"name": "r²SCAN", "program": "dft", "known_error": "On alloys and other crystals with few anions or none in our tests, it missed measured formation enthalpies by 0.05 eV per atom and volumes by 1.5% on average. Its competing phases and elements may have used any of our builds. Put on one zero, their energies agreed within 0.13 meV per atom in nine of ten, but about one magnetic run in fifty ended in another state."}, "notes": ["A learned potential took the relaxation's first steps, and DFT finished it. No distortion of lower symmetry was looked for, except any that an order of spins or orbitals brings, so the crystal may be unstable against one.", "The hull is built from a list of measured and predicted phases of these elements, in the same method. Most of those were relaxed by a learned potential and then loosely by DFT, which in a few left the potential's cell as it was.", "In our tests the cohesive energies of 22 transition metals missed by 0.4 eV per atom on average, and a compound carries its elements' errors in proportion.", "The states at the Fermi level are averaged over about 0.1 eV.", "A label such as Ni1 counts that element's sites, in the structure's order.", "Our list of phases has no other structure of this formula, so none was compared."], "values": {"formation_energy_eV_per_atom": -0.375, "energy_above_hull_meV_per_atom": 97, "cohesive_energy_eV_per_atom": 4.12, "band_gap_eV": 0.0, "states_at_fermi_level_per_eV_per_atom": 0.61, "unenhanced_sommerfeld_coefficient_mJ_per_K2_per_mol_of_atoms": 1.43, "density_g_per_cm3": 6.37, "volume_Å3_per_atom": 19.77, "magnetic_order": "none", "dimensions_of_bonding": 3, "is_polar": false, "nearest_neighbours_Å": {"Ni–Ni": 2.39, "Ni–In": 2.54, "Ca–Ni": 2.81, "Y–Ni": 2.85}, "neighbours": {"Ca": "8 Ni (2 at 2.81, 4 at 3.22 and 2 at 3.40 Å, the nearest two 180° apart) and 6 In (4 at 3.45 and 2 at 3.60 Å)", "Y": "6 Ni at 2.85 to 2.98 Å, 4 In (1 at 3.22, 2 at 3.26 and 1 at 3.28 Å) and 3 Y (1 at 3.38 and 2 at 3.70 Å)", "Ni1": "2 Ni at 2.39 and 3.00 Å, 2 In at 2.64 Å, 5 Y (2 at 2.94, 1 at 2.95 and 2 at 2.98 Å) and 1 Ca at 3.40 Å", "Ni2": "3 Ni (2 at 2.54 and 1 at 3.00 Å), 3 In (2 at 2.54 and 1 at 2.57 Å), 3 Ca (1 at 2.81 and 2 at 3.22 Å) and 1 Y at 2.85 Å", "In": "5 Ni (2 at 2.54, 1 at 2.57 and 2 at 2.64 Å), 4 Y (1 at 3.22, 2 at 3.26 and 1 at 3.28 Å) and 3 Ca (2 at 3.45 and 1 at 3.60 Å) [distorted icosahedron]"}, "shortest_distances_of_other_pairs_Å": {"Ca–Y": 3.94}, "lowest_mixture_of_other_formulas": [{"formula": "Y2Ni7", "space_group": "R-3m", "share_of_atoms": 0.286, "formation_energy_eV_per_atom": -0.335, "structure_is_from": "the Materials Project"}, {"formula": "YNi2In", "space_group": "Pmma", "share_of_atoms": 0.254, "formation_energy_eV_per_atom": -0.466, "structure_is_by_analogy": true}, {"formula": "Y2Ni2In", "space_group": "Cmmm", "share_of_atoms": 0.238, "formation_energy_eV_per_atom": -0.537, "structure_is_from": "the Materials Project"}, {"formula": "CaIn", "space_group": "I4/mmm", "share_of_atoms": 0.222, "formation_energy_eV_per_atom": -0.586, "structure_is_from": "the Materials Project"}], "energy_above_that_mixture_meV_per_atom": 97}, "structure": {"cell": {"a": 10.101, "b": 4.233, "c": 8.363, "beta": 95.52}, "sites": [["Ca", "2a", 0, 0, 0], ["Y", "4i", 0.3734, 0, 0.6183], ["Ni", "4i", 0.0806, 0, 0.6144], ["Ni", "4i", 0.2634, 0, 0.919], ["In", "4i", 0.3225, 0, 0.2248]], "relaxed_in": "r²SCAN", "before_relaxation": {"source": "a calculated one from the Open Quantum Materials Database", "space_group": "C2/m", "cell": {"a": 10.056, "b": 4.262, "c": 8.413, "beta": 95.4}, "sites": [["Ca", "2a", 0, 0, 0], ["Y", "4i", 0.3744, 0, 0.6179], ["Ni", "4i", 0.0811, 0, 0.6149], ["Ni", "4i", 0.2663, 0, 0.9182], ["In", "4i", 0.3201, 0, 0.226]]}}, "notes_on_the_results": {"notes": ["The formation energy is relative to fcc Ca, hcp Y (ferromagnetic in r²SCAN, unlike the real metal; the moments lower that metal by about 40 meV per Y atom), ferromagnetic fcc Ni and tetragonal In.", "No lower state came from starting with parallel or opposed spins."]}, "run_times": {"relaxation_and_ground_state": ["The learned potential PET-OMat, first guess at the structure, which DFT may not use (9 atoms): 7 s on 4 vCPUs (Intel Xeon).", "r²SCAN single point, 4 runs (9 atoms): from 14 s (60 k-points, spin-polarised) to 18 s (200 k-points, light settings) on 4 vCPUs (AMD EPYC), summing to 63 s.", "r²SCAN single point, 9 runs: from 6 s to 35 s (both of those: 9 atoms, 200 k-points, spin-polarised, light settings) on 16 vCPUs, summing to 2.4 min.", "r²SCAN relaxation (9 atoms, 240 k-points, 5 steps): 15 s on 16 vCPUs (AMD EPYC).", "r²SCAN single point with band energies (9 atoms, 288 k-points, bands at 347 k-points): 12 s on 16 vCPUs (AMD EPYC).", "Together these used 50 vCPU-minutes."]}}